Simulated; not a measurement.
{"title": "Selective deposition: binding and first reactions of HfI₄ [hafnium tetraiodide] on amorphous HfO₂ with 6.7 OH per nm²", "notation": "A star marks what is bound to the surface.", "series": [{"series": "Selective deposition: HfI₄ [hafnium tetraiodide] on each surface", "what_changes": "the surface"}, {"series": "Selective deposition: each precursor on amorphous HfO₂ with 6.7 OH per nm²", "what_changes": "the precursor"}], "method": {"slab": "The slab was cut from a glass that the learned potential PET-MAD-S 1.6 quenched from the melt, and that r²SCAN+rVV10 relaxed to zero stress. Its lower part is held, and carries three split water molecules. That potential placed the water, and annealed the slab, and r²SCAN+rVV10 then chose among several forms. For this record DFT relaxed all but the 49 held atoms of the slab's 105 (Hf₂₈H₁₄O₆₃), in a periodic cell of 11.05 by 10.82 Å at 92° (1.19 nm²) that is 32.5 Å high.", "dft": "Plane-wave PAW DFT, with a cutoff of 540 eV (around which the plane waves fade out), the Γ point alone, Gaussian smearing of 0.01 eV and a dipole correction. Each gas is one molecule in a box, at the same cutoff. Structures were converged on r²SCAN+rVV10's own forces, to 0.03 eV/Å unless a doubt says otherwise, by our optimiser, in which a learned potential only chooses the next point. Each energy is then a single point with a search for lower electronic states, magnetic ones included. The values in HSE06-D3(BJ), optB88-vdW, rev-vdW-DF2 and ωB97M-V are such single points on r²SCAN+rVV10's structures, and not those methods' own minima or saddles.", "search_for_poses": "Poses of the whole molecule were proposed by the learned potential PET-MAD-S 1.6.0 and another learned potential, from 208 starts and by brief heating. DFT relaxed 6 of the lowest. The bound state is the lowest that stayed whole, of those and of the reactions' own starts, and a lower one may exist.", "search_for_reactions": "The sorts of reaction were chosen by rule, from the molecule's groups and the face's sites. Each was searched with the potential PET-MAD (PET-MAD-S 1.6, learned from r²SCAN without spin), with D3(BJ) added, from many docked starts at a few sites of each kind and from the lowest poses, by climbing from half-made bonds and by driving them. A second search with a learned potential proposed further paths. DFT followed the likeliest paths of the likeliest sorts, going by their tops and by how firmly their products are held. A product is its own path's, and a lower one may lie at another site. A saddle has a negative curvature in DFT, and was followed down on both sides. No barrier was searched for between the gas, the bound state and a path's own start. A lower path, or another reaction altogether, may exist.", "warnings": "The optimiser's points go through the program's interface for dynamics, which can warn of a trajectory's energy whenever the search jumps to an unrelated structure. A real change of electronic state at a given structure shows against its single point, and is then listed as a doubt.", "states": "All of these are r²SCAN+rVV10's, unless a key names another method. An atom's number is its place in the cell, and a bonded neighbour is any atom within about 1.3 times the sum of the covalent radii, which at a saddle can be a mere contact. Energies count from the surface before the step, with any arriving gas far away. An imaginary wavenumber is from DFT's curvature along a direction that the optimiser's model gave, so its size is a lower limit. A slab's gap and edges are those of the whole thin slab at its k-points, surface states and underside included, so they aren't the material's own. Where a molecule has no bound empty level, its LUMO is a state of its box. The dipole is the whole cell's, and is positive where its positive end is on top. Lists of vibrations hold the other atoms still, and so can give a smaller imaginary one. Positions are those of the molecule and the atoms that hold it, with the vacuum along +z."}, "known_errors": ["This method's transition states missed our check against measurements: r²SCAN+rVV10 put 18 of 19, mostly of small molecules on silicon and metals, lower against the gas than experiments do, and was off by 0.38 eV on average (76% of their mean size, or 3.7 decades in a rate at 250 °C), and rev-vdW-DF2 by 0.30 eV (59%). A second check judged r²SCAN+rVV10's mean errors by pass marks that we fixed beforehand. Its measurements are mostly of small molecules, and its desorptions mostly of weakly bound ones, near 200 K. The 55 free-energy barriers to desorption from metals were 22% off, mostly too high, which passes, but is no better than guessing one value for all (rev-vdW-DF2 was 30% off, mostly too low, and misses). Without Au and Ag r²SCAN+rVV10's error is 32%, which would miss. The 31 on bare oxides and graphite were 18% off, which passes (rev-vdW-DF2 was 29% off, and misses). The 20 prefactors of desorption were 1.5 decades off, mostly too high, which only just passes, but is no better than guessing one value for all. The 16 free-energy barriers to a first reaction on metals were 26% off, mostly too low, which misses (rev-vdW-DF2 was 26% off, mostly too low, and misses). The 14 free-energy barriers to a layer's decomposition on metals were 51% off, mostly too high, which misses, and is no better than guessing one value for all (rev-vdW-DF2 was 50% off, and misses). The worst was four times too high, in a perfect layer that left its fragments no free site, and 3 more layers gave no value. The 10 chances that a precursor reacts at a collision were 4.2 decades off, too high in 8, which misses, and is no better than guessing one value for all (rev-vdW-DF2 was 4.0 decades off, too high in 8, and misses). About half of those references are our estimates from the dose that saturates a face, whereas the calculation is for its best site. The 12 chances that H₂ or CH₄ reacts at a collision with a metal were 1.6 decades off, too high in 12, which passes (rev-vdW-DF2 was 1.0 decades off, too high in 10, and passes). The 43 full layers' densities were 27% off, which misses. On metals the outcome was right for 42 of 43 molecules that react on heating, and 18 of 27 that leave whole, which misses. Another 5 of its slowest cases hadn't ended. No rate was checked for a precursor of Mo, Ru or Hf, on a native oxide, or for any precursor on a layer.", "In r²SCAN+rVV10, 39 bound states moved by 0.02 eV on average (1% of the binding), and by 0.2 eV at most. The tops of 34 fastest reactions moved by 0.11 eV (11% of the barrier): four were lower by 0.1 to 0.5 eV, and three were higher, the worst by 0.8 and 1.2 eV. Once a slower reaction's top fell by 0.5 eV, which made it the fastest. Both searches share their potentials and their rules for sites, so they can miss the same path.", "Outside the rates, energies are electronic ones, extrapolated to no smearing, with no zero-point, thermal or entropy terms and no spin–orbit coupling. They hold for this slab and coverage, and the slab's size wasn't varied for this case.", "The face is one ideal slab, without steps, defects or impurities other than any that its description names, and it carries one such molecule in each cell.", "These are calculated steps on ideal slabs, and no forecast of whether or where a film grows, even where the methods agree. A rule that we built on such steps called 22 of 50 published cases of selective deposition rightly (44%), where always saying “no selectivity” gets 25."], "doubts": ["This is one patch of 1.2 nm² of one glass, whose sites differ from each other and from other patches'."], "binding": {"value": {"quantity": "adsorption energy, which is negative where it binds. With its sign turned it's the barrier to desorption, if none lies in the way of adsorption", "eV": {"r²SCAN+rVV10": -2.93, "HSE06-D3(BJ)": -3.43, "optB88-vdW": -2.66, "rev-vdW-DF2": -2.4, "ωB97M-V": -3.24}, "agreement": "The slab's 5 methods with dispersion agree on the sign, and span 1.03 eV, or 35% of r²SCAN+rVV10's value."}, "relaxed_poses_above_the_lowest_in_r²SCAN+rVV10_eV": "0.00, 0.00, 0.09, 0.31, 0.36, 0.62. These are the relaxations' own energies, before any search for a lower magnetic state.", "held_by": "2 bonds between its Hf and the face's O, 1 bond between its I and the face's Hf and 1 hydrogen bond between its I and the face's H", "shortest_distances_Å": {"its Hf to the face's O": 2.12, "its I to the face's Hf": 3.34, "its I to the face's H": 2.65}, "its_most_stretched_bond": "Hf–I, by 9%", "states": {"the surface alone": {"bonded_neighbours_Å": {"O100": "H101 0.97, Hf71 2.00", "O103": "H104 0.96, Hf55 2.03"}, "bader_charges_e": {"O100": -1.28, "O103": -1.26}, "gap_eV": {"r²SCAN+rVV10": 4.29, "HSE06-D3(BJ)": 5.31}, "band_edges_from_the_vacuum_eV": {"r²SCAN+rVV10": {"highest_filled": -5.69, "lowest_empty": -1.4}, "HSE06-D3(BJ)": {"highest_filled": -6.39, "lowest_empty": -1.07}}, "dipole_e_Å": 0.45}, "the free molecule": {"bonded_neighbours_Å": {"Hf106": "I109 2.66, I108 2.66, I110 2.66, I107 2.66"}, "bader_charges_e": {"Hf106": 2.0}, "homo_lumo_gap_eV": {"r²SCAN+rVV10": 3.94, "HSE06-D3(BJ)": 4.58}}, "the bound molecule": {"bonded_neighbours_Å": {"O100": "H101 0.97, Hf106 2.13, Hf71 2.14", "O103": "H104 0.97, Hf106 2.12, Hf55 2.18", "Hf106": "O103 2.12, O100 2.13, I109 2.75, I107 2.83, I110 2.84, I108 2.90"}, "bader_charges_e": {"O100": -1.31, "O103": -1.3, "Hf106": 2.35, "sum over the atoms from the gas": -0.06}, "gap_eV": {"r²SCAN+rVV10": 3.34, "HSE06-D3(BJ)": 4.03}, "dipole_e_Å": -0.58}}, "vibrations": {"method": "r²SCAN+rVV10, harmonic, with imaginary wavenumbers written as negative", "moving_atoms": "H2HfI4O2", "zero_point_energy_less_the_reactants_eV": 0.03, "wavenumbers_per_cm": [3732, 3713, 890, 880, 504, 477, 402, 379, 368, 326, 247, 233, 178, 151, 150, 119, 88, 78, 71, 63, 56, 51, 44, 41, 29, 24, 19]}, "positions_Å": "Hf55 4.17 4.71 16.72; Hf71 7.46 6.61 15.37; O100 6.37 7.55 16.95; H101 6.21 8.49 16.80; O103 5.06 5.54 18.53; H104 5.02 4.95 19.30; Hf106 6.47 7.05 19.02; I107 8.45 9.07 19.12; I108 8.38 5.04 18.17; I109 6.55 6.17 21.62; I110 4.34 8.87 19.45"}, "reactions": [{"sort": "exchange of its I with the face's O–H", "equation": "O–H* + HfI₄ → O–HfI₃* + HI", "reacting_bonds": {"where_the_path's_search_began": "at an OH bonded to one Hf, with that group's own hydrogen", "bonds_to_form": ["H101–I107", "Hf106–O100"], "bonds_to_break": ["O100–H101"], "bonds_free_to_break_or_stay": ["Hf106–I107"]}, "outcome": "Two saddles were found on the path.", "values": [{"quantity": "barrier, from the bound molecule to the highest saddle", "eV": {"r²SCAN+rVV10": 0.79, "HSE06-D3(BJ)": 0.82, "optB88-vdW": 0.68, "rev-vdW-DF2": 0.67, "ωB97M-V": 0.98}, "agreement": "The slab's 5 methods with dispersion span 0.31 eV, or 39% of r²SCAN+rVV10's value."}, {"quantity": "energy of the highest saddle, from the reactants apart", "eV": {"r²SCAN+rVV10": -2.14, "HSE06-D3(BJ)": -2.61, "optB88-vdW": -1.98, "rev-vdW-DF2": -1.73, "ωB97M-V": -2.26}, "agreement": "The slab's 5 methods with dispersion agree on the sign, and span 0.88 eV, or 41% of r²SCAN+rVV10's value."}, {"quantity": "reaction energy with all the products on the surface, from the reactants apart", "eV": {"r²SCAN+rVV10": -2.41, "HSE06-D3(BJ)": -2.93, "optB88-vdW": -2.33, "rev-vdW-DF2": -2.02, "ωB97M-V": -2.7}, "agreement": "The slab's 5 methods with dispersion agree on the sign, and span 0.91 eV, or 38% of r²SCAN+rVV10's value."}, {"quantity": "reaction energy with the by-product in the gas, from the reactants apart", "eV": {"r²SCAN+rVV10": -1.89, "HSE06-D3(BJ)": -2.25, "optB88-vdW": -1.78, "rev-vdW-DF2": -1.6, "ωB97M-V": -2.11}, "agreement": "The slab's 5 methods with dispersion agree on the sign, and span 0.65 eV, or 34% of r²SCAN+rVV10's value."}, {"quantity": "desorption energy of the by-product, which includes the surface's relaxation afterwards, with no barrier searched for", "eV": {"r²SCAN+rVV10": 0.52, "HSE06-D3(BJ)": 0.69, "optB88-vdW": 0.55, "rev-vdW-DF2": 0.42, "ωB97M-V": 0.59}, "agreement": "The slab's 5 methods with dispersion agree on the sign, and span 0.27 eV, or 52% of r²SCAN+rVV10's value."}], "states": [{"state": "the path's start", "is": "a minimum", "energy_eV": -2.93, "lengths_Å": {"H101–I107": 3.27, "Hf106–O100": 2.13, "O100–H101": 0.97, "Hf106–I107": 2.83}, "bonded_neighbours_Å": {"O100": "H101 0.97, Hf106 2.13, Hf71 2.14", "H101": "O100 0.97", "Hf106": "O103 2.12, O100 2.13, I109 2.74, I107 2.83, I110 2.83, I108 2.90", "I107": "Hf106 2.83"}, "bader_charges_e": {"O100": -1.3, "H101": 0.6, "Hf106": 2.35, "I107": -0.62, "sum over the atoms from the gas": -0.06}, "gap_eV": {"r²SCAN+rVV10": 3.34, "HSE06-D3(BJ)": 4.04}, "dipole_e_Å": -0.57, "other_bonds_since_the_reactants": "Hf71–I108 and O103–Hf106 formed"}, {"state": "saddle 1", "is": "a saddle", "energy_eV": -2.43, "lengths_Å": {"H101–I107": 2.19, "Hf106–O100": 2.02, "O100–H101": 1.02, "Hf106–I107": 3.88}, "angles_deg": {"O100–H101–I107": 160, "Hf106–I107–H101": 37, "H101–O100–Hf106": 107, "I107–Hf106–O100": 55}, "imaginary_wavenumber_per_cm": 32, "bonded_neighbours_Å": {"O100": "H101 1.02, Hf106 2.02, Hf71 2.12", "H101": "O100 1.02", "Hf106": "O100 2.02, O103 2.02, I109 2.70, I110 2.82, I108 2.88", "I107": "none"}, "bader_charges_e": {"O100": -1.31, "H101": 0.56, "Hf106": 2.37, "I107": -0.67}, "gap_eV": {"r²SCAN+rVV10": 2.94, "HSE06-D3(BJ)": 3.65}, "dipole_e_Å": -0.42, "other_bonds_since_the_reactants": "O103–Hf106 formed"}, {"state": "intermediate 1", "is": "a minimum", "energy_eV": -2.49, "lengths_Å": {"H101–I107": 2.36, "Hf106–O100": 2.0, "O100–H101": 1.01, "Hf106–I107": 4.44}, "other_bonds_since_the_reactants": "Hf73–I107 and O103–Hf106 formed"}, {"state": "saddle 2", "is": "a saddle", "energy_eV": -2.14, "lengths_Å": {"H101–I107": 1.71, "Hf106–O100": 1.9, "O100–H101": 1.58, "Hf106–I107": 4.17}, "angles_deg": {"O100–H101–I107": 174, "Hf106–I107–H101": 29, "H101–O100–Hf106": 107, "I107–Hf106–O100": 50}, "imaginary_wavenumber_per_cm": 64, "bonded_neighbours_Å": {"O100": "Hf106 1.90, Hf71 2.07", "H101": "I107 1.71", "Hf106": "O100 1.90, O103 2.05, I109 2.72, I110 2.86, I108 2.90", "I107": "H101 1.71"}, "bader_charges_e": {"O100": -1.25, "H101": 0.16, "Hf106": 2.36, "I107": -0.21}, "gap_eV": {"r²SCAN+rVV10": 3.43, "HSE06-D3(BJ)": 4.14}, "dipole_e_Å": -0.38, "other_bonds_since_the_reactants": "O103–Hf106 formed"}, {"state": "the path's end", "is": "a minimum", "energy_eV": -2.41, "lengths_Å": {"H101–I107": 1.62, "Hf106–O100": 1.85, "O100–H101": 5.48, "Hf106–I107": 6.47}, "bonded_neighbours_Å": {"O100": "Hf106 1.85, Hf71 2.05", "H101": "I107 1.62", "Hf106": "O100 1.85, O103 2.12, I109 2.75, I110 2.83, I108 2.87", "I107": "H101 1.62"}, "bader_charges_e": {"O100": -1.24, "H101": -0.03, "Hf106": 2.34, "I107": 0.05}, "gap_eV": {"r²SCAN+rVV10": 3.57, "HSE06-D3(BJ)": 4.28}, "dipole_e_Å": -0.3, "other_bonds_since_the_reactants": "O103–Hf106 formed"}, {"state": "the surface after the step", "is": "a minimum", "lengths_Å": {"Hf106–O100": 1.85}, "bonded_neighbours_Å": {"O100": "Hf106 1.85, Hf71 2.03", "Hf106": "O100 1.85, O103 2.10, I109 2.74, I110 2.85, I108 2.90"}, "bader_charges_e": {"O100": -1.24, "Hf106": 2.35}, "gap_eV": {"r²SCAN+rVV10": 3.58, "HSE06-D3(BJ)": 4.3}, "band_edges_from_the_vacuum_eV": {"r²SCAN+rVV10": {"highest_filled": -6.48, "lowest_empty": -2.9}, "HSE06-D3(BJ)": {"highest_filled": -6.87, "lowest_empty": -2.57}}, "dipole_e_Å": -0.38, "other_bonds_since_the_reactants": "O103–Hf106 formed"}, {"state": "the leaving gas", "is": "a molecule of HI", "lengths_Å": {"H101–I107": 1.61}, "bonded_neighbours_Å": {"H101": "I107 1.61", "I107": "H101 1.61"}, "bader_charges_e": {"H101": -0.06, "I107": 0.06}, "homo_lumo_gap_eV": {"r²SCAN+rVV10": 5.62, "HSE06-D3(BJ)": 6.2}}], "vibrations_at_its_top": {"method": "r²SCAN+rVV10, harmonic, with imaginary wavenumbers written as negative", "moving_atoms": "H2HfI4O2", "zero_point_energy_less_the_reactants_eV": -0.11, "wavenumbers_per_cm": [3733, 1365, 863, 742, 659, 588, 531, 448, 328, 310, 272, 230, 187, 146, 117, 101, 79, 71, 61, 53, 50, 45, 32, 29, 25, 23, -52]}, "positions_Å": {"saddle 2": "Hf71 7.52 6.64 15.38; O100 7.24 7.30 17.33; H101 8.18 8.48 17.80; O103 4.95 5.24 18.64; Hf106 6.57 6.48 18.91; I107 9.12 9.75 18.45; I108 8.20 4.12 18.45; I109 7.74 6.88 21.33; I110 4.70 8.61 19.29", "the surface after the step": "Hf71 7.48 6.66 15.37; O100 6.91 7.50 17.12; O103 5.03 5.39 18.60; Hf106 6.55 6.83 18.81; I108 8.23 4.48 18.51; I109 8.30 7.93 20.60; I110 4.47 8.66 19.47"}}, {"sort": "scission of its Hf–I bond", "equation": "HfI₄ → HfI₃* + I*", "reacting_bonds": {"where_the_path's_search_began": "with the molecule's Hf brought to an OH bonded to one Hf, and its I to a Hf atom bonded to six O", "bonds_to_form": ["Hf106–O100", "I107–Hf73"], "bonds_to_break": ["Hf106–I107"]}, "outcome": "One saddle was found on the path.", "values": [{"quantity": "barrier, from the bound molecule to the highest saddle", "eV": {"r²SCAN+rVV10": 0.67, "HSE06-D3(BJ)": 0.67, "optB88-vdW": 0.66, "rev-vdW-DF2": 0.66, "ωB97M-V": 0.75}, "agreement": "The slab's 5 methods with dispersion span 0.09 eV, or 13% of r²SCAN+rVV10's value."}, {"quantity": "energy of the highest saddle, from the reactants apart", "eV": {"r²SCAN+rVV10": -2.25, "HSE06-D3(BJ)": -2.76, "optB88-vdW": -1.99, "rev-vdW-DF2": -1.74, "ωB97M-V": -2.49}, "agreement": "The slab's 5 methods with dispersion agree on the sign, and span 1.02 eV, or 45% of r²SCAN+rVV10's value."}, {"quantity": "reaction energy with all the products on the surface, from the reactants apart", "eV": {"r²SCAN+rVV10": -2.54, "HSE06-D3(BJ)": -3.09, "optB88-vdW": -2.29, "rev-vdW-DF2": -2.04, "ωB97M-V": -2.79}, "agreement": "The slab's 5 methods with dispersion agree on the sign, and span 1.05 eV, or 41% of r²SCAN+rVV10's value."}], "states": [{"state": "the saddle", "is": "a saddle", "energy_eV": -2.25, "lengths_Å": {"Hf106–O100": 2.03, "I107–Hf73": 3.23, "Hf106–I107": 4.05}, "angles_deg": {"I107–Hf106–O100": 62, "Hf106–I107–Hf73": 98}, "imaginary_wavenumber_per_cm": 36, "bonded_neighbours_Å": {"Hf73": "O59 2.00, O76 2.07, O63 2.08, O77 2.16, O66 2.24, O67 2.28, I107 3.23", "O100": "H101 0.98, Hf106 2.03, Hf71 2.18", "Hf106": "O103 2.03, O100 2.03, I109 2.71, I110 2.79, I108 2.86", "I107": "Hf73 3.23"}, "bader_charges_e": {"Hf73": 2.66, "O100": -1.32, "Hf106": 2.37, "I107": -0.7, "sum over the atoms from the gas": -0.04}, "gap_eV": {"r²SCAN+rVV10": 2.93, "HSE06-D3(BJ)": 3.62}, "dipole_e_Å": -0.32, "other_bonds_since_the_reactants": "Hf71–I108 and O103–Hf106 formed"}, {"state": "the path's end", "is": "a minimum", "energy_eV": -2.54, "lengths_Å": {"Hf106–O100": 2.01, "I107–Hf73": 3.01, "Hf106–I107": 5.73}, "bonded_neighbours_Å": {"Hf73": "O59 2.02, O63 2.05, O76 2.06, O77 2.19, O66 2.21, O67 2.33, I107 3.01", "O100": "H101 0.99, Hf106 2.01, Hf71 2.23", "Hf106": "O100 2.01, O103 2.03, I109 2.72, I110 2.80, I108 2.81", "I107": "Hf73 3.01"}, "bader_charges_e": {"Hf73": 2.65, "O100": -1.33, "Hf106": 2.35, "I107": -0.69, "sum over the atoms from the gas": -0.03}, "gap_eV": {"r²SCAN+rVV10": 2.88, "HSE06-D3(BJ)": 3.55}, "dipole_e_Å": -0.23, "other_bonds_since_the_reactants": "Hf71–I108 and O103–Hf106 formed"}]}], "rates": {"about": "Rates are by transition-state theory, from each named method's energies on r²SCAN+rVV10's structures, with a value for each temperature. The spread is the range of the methods' logarithms. rev-vdW-DF2 and optB88-vdW are close kin, so their agreement shows little. Gases are ideal, with their translation, rigid rotation, symmetry number and spin. Calculated vibrations are r²SCAN+rVV10's harmonic ones, of the whole molecule and of the surface's light atoms that it engages. A small imaginary one counts as real, and any under 50 cm⁻¹ is raised to that. Estimated vibrations come from a rule of ours, which turns a gas's rigid motions into soft vibrations and is fitted to calculated ones, so their prefactors are only typical ones. On 919 calculated states, most of them outside that fit, it misses the free energy's thermal part by 12% on average (about 13-fold in a rate at 280 °C), and by far more with bulky ligands, so it's shifted to match a like calculated state where there is one. Every site is taken to cover 0.2 nm², to match the calculated one, to ignore its neighbours and to trap each molecule that strikes it while it's empty. Desorption follows from that by detailed balance. “At once” marks a constant over kT/h, about 10¹³ s⁻¹, where this theory fails and no spread is given. A reaction's rate is how fast an unreacted site is converted for good, if that were its only reaction. A product can fall back until its by-product leaves, or until a further step uses it up, which is assumed to take a second. Only the time that a site spends unreacted is counted, so a rate can exceed that step's. The rate includes the wait for a molecule, so it can't exceed the collisions, and methods that all reach that limit may still differ on the barrier. Tunnelling, other conformers and a weakly bound molecule's free gliding are left out, so the spread isn't the whole error. These are single steps on an ideal face, and not rates of growth.", "celsius": [150, 250, 350, 450], "gas_pressure_Pa": 10, "log10_collisions_with_a_site_per_second": [4.0, 3.9, 3.9, 3.9], "the_whole_molecule": {"vibrations": "calculated", "entropy_of_adsorption_J_per_mol_K_at_250_C_and_1_bar": -200, "desorption": {"log10_prefactor_per_second_at_250_C": 18.2, "arrhenius_activation_energy_eV_at_250_C": {"r²SCAN+rVV10": 2.81, "rev-vdW-DF2": 2.28, "optB88-vdW": 2.54, "HSE06-D3(BJ)": 3.32, "ωB97M-V": 3.13}, "log10_rate_constant_per_second": {"r²SCAN+rVV10": [-15.3, -8.9, -4.6, -1.4], "rev-vdW-DF2": [-9.0, -3.8, -0.3, 2.3], "optB88-vdW": [-12.1, -6.3, -2.4, 0.4], "HSE06-D3(BJ)": [-21.3, -13.7, -8.6, -5.0], "ωB97M-V": [-19.0, -11.9, -7.1, -3.6], "spread": [12.3, 9.9, 8.3, 7.3]}}, "log10_share_of_sites_taken_if_it_did_not_react": {"r²SCAN+rVV10": [0.0, 0.0, 0.0, 0.0], "rev-vdW-DF2": [0.0, 0.0, 0.0, 0.0], "optB88-vdW": [0.0, 0.0, 0.0, 0.0], "HSE06-D3(BJ)": [0.0, 0.0, 0.0, 0.0], "ωB97M-V": [0.0, 0.0, 0.0, 0.0], "spread": [0.0, 0.0, 0.0, 0.0]}}, "reactions": [{"equation": "O–H* + HfI₄ → O–HfI₃* + HI", "vibrations": "calculated and estimated", "over_its_transition_state_from_the_bound_molecule": {"log10_prefactor_per_second_at_250_C": 12.4, "arrhenius_activation_energy_eV_at_250_C": {"r²SCAN+rVV10": 0.65, "rev-vdW-DF2": 0.53, "optB88-vdW": 0.55, "HSE06-D3(BJ)": 0.69, "ωB97M-V": 0.85}, "log10_rate_constant_per_second": {"r²SCAN+rVV10": [4.7, 6.2, 7.2, 7.9], "rev-vdW-DF2": [6.1, 7.3, 8.1, 8.7], "optB88-vdW": [5.9, 7.2, 8.0, 8.6], "HSE06-D3(BJ)": [4.3, 5.8, 6.9, 7.7], "ωB97M-V": [2.4, 4.3, 5.6, 6.5], "spread": [3.7, 3.0, 2.5, 2.2]}}, "log10_reverse_rate_constant_per_second": {"r²SCAN+rVV10": [9.5, 10.1, 10.6, 11.0], "rev-vdW-DF2": [9.2, 10.0, 10.5, 10.9], "optB88-vdW": [8.5, 9.4, 10.0, 10.4], "HSE06-D3(BJ)": [8.8, 9.6, 10.2, 10.6], "ωB97M-V": [7.5, 8.5, 9.3, 9.8], "spread": [2.0, 1.6, 1.3, 1.2]}, "desorption_of_its_by_product": {"log10_prefactor_per_second_at_250_C": 15.5, "arrhenius_activation_energy_eV_at_250_C": {"r²SCAN+rVV10": 0.52, "rev-vdW-DF2": 0.42, "optB88-vdW": 0.55, "HSE06-D3(BJ)": 0.68, "ωB97M-V": 0.59}, "log10_rate_constant_per_second": {"r²SCAN+rVV10": [9.3, 10.5, 11.3, 11.9], "rev-vdW-DF2": [10.5, 11.5, 12.1, 12.6], "optB88-vdW": [8.9, 10.2, 11.1, 11.6], "HSE06-D3(BJ)": [7.3, 8.9, 10.0, 10.7], "ωB97M-V": [8.5, 9.8, 10.7, 11.4], "spread": [3.2, 2.6, 2.1, 1.9]}}, "log10_chance_that_a_colliding_molecule_reacts_before_it_leaves": {"r²SCAN+rVV10": [0.0, 0.0, 0.0, 0.0], "rev-vdW-DF2": [0.0, 0.0, 0.0, 0.0], "optB88-vdW": [0.0, 0.0, 0.0, 0.0], "HSE06-D3(BJ)": [0.0, 0.0, 0.0, 0.0], "ωB97M-V": [0.0, 0.0, 0.0, 0.0], "spread": [0.0, 0.0, 0.0, 0.0]}, "log10_rate_per_site_per_second_if_it_were_the_only_reaction": {"r²SCAN+rVV10": [3.8, 3.9, 3.9, 3.9], "rev-vdW-DF2": [4.0, 3.9, 3.9, 3.9], "optB88-vdW": [4.0, 3.9, 3.9, 3.9], "HSE06-D3(BJ)": [2.7, 3.9, 3.9, 3.9], "ωB97M-V": [2.3, 3.8, 3.9, 3.9], "spread": [1.7, 0.1, 0.0, 0.0]}}, {"equation": "HfI₄ → HfI₃* + I*", "note": "By r²SCAN+rVV10 at 150 °C its product mostly falls back, so its rate rests on the assumed further step, and would be higher if that is quicker.", "vibrations": "calculated", "over_its_transition_state_from_the_bound_molecule": {"log10_prefactor_per_second_at_250_C": 12.1, "log10_rate_constant_per_second": {"r²SCAN+rVV10": [4.1, 5.6, 6.7, 7.4], "rev-vdW-DF2": [4.3, 5.8, 6.8, 7.5], "optB88-vdW": [4.2, 5.7, 6.7, 7.5], "HSE06-D3(BJ)": [4.1, 5.7, 6.7, 7.4], "ωB97M-V": [3.2, 4.9, 6.1, 6.9], "spread": [1.1, 0.9, 0.7, 0.6]}}, "log10_rate_per_site_per_second_if_it_were_the_only_reaction": {"r²SCAN+rVV10": [-5.0, -4.1, -3.5, -3.1], "rev-vdW-DF2": [-4.6, -3.8, -3.3, -2.9], "optB88-vdW": [-4.7, -3.9, -3.4, -3.0], "HSE06-D3(BJ)": [-4.4, -3.7, -3.2, -2.8], "ωB97M-V": [-5.7, -4.7, -4.0, -3.5], "spread": [1.3, 1.0, 0.8, 0.7]}}]}, "run_times": ["placing of the adsorbate's starts, by geometry alone: 3 s on 4 vCPUs (Intel Xeon).", "relaxations with a learned potential, and not DFT, 2 runs (110 atoms): 2 to 49 s each on one shared H100.", "anneals by molecular dynamics, and relaxations with a learned potential, and not DFT, 4 runs (108 to 110 atoms): 35 to 59 s each on one shared H100.", "search for poses with the learned potential PET-MAD-S 1.6.0 and D3 (110 atoms): 1,060 s on 16 vCPUs (Intel Xeon).", "r²SCAN+rVV10 relaxation, with the learned potential PET-MAD choosing the steps, 14 runs (105 to 110 atoms): 45 to 195 s each on 16 vCPUs (AMD EPYC).", "r²SCAN+rVV10 single point, with a search for lower electronic states, 20 runs (105 to 110 atoms): 84 to 202 s each on 16 vCPUs (AMD EPYC, Intel Xeon).", "r²SCAN+rVV10 relaxation of a molecule in the DFT code, with the learned potential PET-MAD choosing the steps, 3 runs (2 to 5 atoms): 17 to 27 s each on 8 vCPUs (AMD EPYC).", "r²SCAN+rVV10 single point of a molecule in the DFT code, with a search for lower electronic states, 3 runs (2 to 5 atoms): 18 to 34 s each on 8 vCPUs (AMD EPYC).", "search for the step's paths with the learned potential PET-MAD and D3(BJ), 2 runs (110 atoms): 4,730 to 5,543 s each on 16 vCPUs (AMD EPYC).", "first guesses at the step's saddles with the learned potential PET-MAD and D3(BJ), 2 runs (110 atoms): 323 to 407 s each on 16 vCPUs (AMD EPYC, Intel Xeon).", "searches for saddles and their ends with a learned potential, and not DFT, 6 runs (110 atoms): 24 to 166 s each on one shared H100.", "turning groups about their bonds, with no energies, 2 runs: 2 to 3 s each on 4 vCPUs (AMD EPYC).", "checks of the proposed structures with the learned potential PET-MAD and D3(BJ), 2 runs (110 atoms): 311 to 345 s each on 8 vCPUs (Intel Xeon).", "r²SCAN+rVV10 search for saddles and their ends in the DFT code, with the learned potential PET-MAD choosing the steps, 3 runs (110 atoms): 510 to 5,080 s each on 16 vCPUs (AMD EPYC).", "rev-vdW-DF2 single point of a molecule in the DFT code, with a search for lower electronic states, 3 runs (2 to 5 atoms): 11 to 20 s each on 8 vCPUs (AMD EPYC).", "optB88-vdW single point of a molecule in the DFT code, with a search for lower electronic states, 3 runs (2 to 5 atoms): 12 to 61 s each on 8 vCPUs (AMD EPYC, Intel Xeon).", "HSE06-D3(BJ) single point of a molecule in the DFT code, with a search for lower electronic states (5 atoms): 12 s on one H200.", "ωB97M-V single point of a molecule in the DFT code, with a search for lower electronic states (5 atoms): 14 s on one H200.", "rev-vdW-DF2 single point, with a search for lower electronic states, 3 runs (105 to 110 atoms): 45 to 93 s each on 16 vCPUs (AMD EPYC).", "optB88-vdW single point, with a search for lower electronic states, 3 runs (105 to 110 atoms): 53 to 78 s each on 16 vCPUs (AMD EPYC).", "HSE06-D3(BJ) single point, with a search for lower electronic states, 3 runs (105 to 110 atoms): 21 to 26 s each on one H200.", "ωB97M-V single point, with a search for lower electronic states, 3 runs (105 to 110 atoms): 40 to 59 s each on one H200.", "rev-vdW-DF2 single points on 3 structures in the DFT code, with a search for lower electronic states (110 atoms): 205 s on 16 vCPUs (AMD EPYC).", "optB88-vdW single points on 3 structures in the DFT code, with a search for lower electronic states (110 atoms): 234 s on 16 vCPUs (AMD EPYC).", "HSE06-D3(BJ) single points on 3 structures in the DFT code, with a search for lower electronic states (110 atoms): 56 s on one H200.", "ωB97M-V single points on 3 structures in the DFT code, with a search for lower electronic states (110 atoms): 130 s on one H200.", "HSE06-D3(BJ) single point of a molecule in the DFT code, with a search for lower electronic states, 2 runs (2 atoms): 13 to 20 s each on 8 vCPUs (AMD EPYC).", "ωB97M-V single point of a molecule in the DFT code, with a search for lower electronic states, 2 runs (2 atoms): 39 to 44 s each on 8 vCPUs (AMD EPYC).", "rev-vdW-DF2 single points on 4 structures in the DFT code, with a search for lower electronic states (110 atoms): 311 s on 16 vCPUs (AMD EPYC).", "optB88-vdW single points on 4 structures in the DFT code, with a search for lower electronic states (110 atoms): 364 s on 16 vCPUs (AMD EPYC).", "HSE06-D3(BJ) single points on 4 structures in the DFT code, with a search for lower electronic states (110 atoms): 83 s on one H200.", "ωB97M-V single points on 4 structures in the DFT code, with a search for lower electronic states (110 atoms): 193 s on one H200.", "r²SCAN+rVV10 search for saddles and their ends in the DFT code, with the learned potential PET-MAD choosing the steps, 2 runs (110 atoms): 98 to 157 s each on one H200.", "rev-vdW-DF2 single points on 5 structures in the DFT code, with a search for lower electronic states (110 atoms): 554 s on 16 vCPUs (AMD EPYC).", "optB88-vdW single points on 5 structures in the DFT code, with a search for lower electronic states (110 atoms): 369 s on 16 vCPUs (AMD EPYC).", "HSE06-D3(BJ) single points on 5 structures in the DFT code, with a search for lower electronic states (110 atoms): 101 s on one H200.", "ωB97M-V single points on 5 structures in the DFT code, with a search for lower electronic states (110 atoms): 240 s on one H200.", "r²SCAN+rVV10 force constants by finite differences in the DFT code, 5 runs (105 to 110 atoms): 387 to 1,438 s each on 16 vCPUs (AMD EPYC, Intel Xeon).", "r²SCAN+rVV10 force constants by finite differences in the DFT code (5 atoms): 134 s on 8 vCPUs (AMD EPYC)."]}